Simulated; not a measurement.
{"formula": "LiTiO(PO4)", "space_group": "Pnma", "property": "surface energy and band edges", "of": {"face": "(1 0 0)", "termination": "O, with O at 0.70 Å, Ti at 1.65 Å, O2P at 1.93 Å and O at 2.51 Å beneath it as cut"}, "method": {"name": "r²SCAN on a slab, with HSE06 for the band edges that are marked so", "program": "dft", "known_error": "In our tests on ten faces, ionisation energies were on average 0.4 eV off in HSE06 and 0.8 in r²SCAN, and up to 1.1 and 1.7 too low (MgO), and seven faces' affinities 0.3 and 0.4 eV off on average, and up to 0.9 and 1.2; the surface energy is untested."}, "notes": ["The band edges are the crystal's own, and leave out the face's states in the gap.", "The cut isn't flat, but goes round some atoms.", "The cut breaks 17.3 Li–O (2.11 to 2.20 Å) and 8.6 Ti–O (2.06 to 2.23 Å) bonds per nm², for the two new faces together.", "The slab is bare and stoichiometric. A learned potential (PET-OMat) chose its cut and starting positions, from which r²SCAN relaxed it, with its middle held. A reconstruction may have been missed.", "The remaining notes are on the crystal's structure and ground state.", "In a wide-gap oxide of Ti, V, Nb, Ta, Mo or W, the gap in r²SCAN is typically 0 to 15% below the measured edge of absorption, by our tests."], "structure": {"cell": {"a": 7.377, "b": 6.385, "c": 7.244}, "sites": [["Li", "4a", 0, 0, 0], ["Ti", "4c", 0.1654, 0.25, 0.2796], ["P", "4c", 0.374, 0.25, 0.8714], ["O", "4c", 0.0489, 0.25, 0.5141], ["O", "4c", 0.206, 0.25, 0.9984], ["O", "4c", 0.3889, 0.25, 0.3456], ["O", "8d", 0.1282, 0.5563, 0.2464]], "relaxed_in": "r²SCAN", "starting_structure": "a measured one from the Crystallography Open Database", "slab": {"atoms": 96, "thickness_A": 22.1, "surface_cell": {"a": 6.38, "b": 7.24, "gamma": 90.0}}}, "values": {"surface_energy_J_per_m2": 1.4, "ionisation_energy_eV": 10.68, "electron_affinity_eV": 7.01, "ionisation_energy_hse06_eV": 11.62, "electron_affinity_hse06_eV": 6.54, "gap_at_face_eV": 2.04, "filled_surface_states_above_valence_top_eV": 1.63, "tensile_surface_stress_averaged_over_directions_N_per_m": 1.1, "outer_atoms_move_out_from_slab_middle_A": {"O": 0.03}}, "ground_state": {"method": "r²SCAN", "program": "dft", "energy_above_hull_meV_per_atom": 0, "magnetic_order": "none"}, "run_times": {"this_property": ["The learned potential PET-OMat, first guess at the structure, which DFT may not use (32 atoms): 14 s on 4 vCPUs (AMD EPYC).", "The learned potential PET-OMat, screening and relaxations of candidate slabs, 5 runs: from 4.1 min (at most 128 atoms, 1 face) to 16 min (at most 128 atoms, 12 faces) on 16 vCPUs (Intel Xeon), summing to 34 min.", "r²SCAN relaxation in a fixed cell, 6 runs (9 k-points, cell with vacuum): from 36 s (64 atoms, 11 steps) to 66 s (64 atoms, 7 steps) on 16 vCPUs, summing to 4.8 min.", "r²SCAN single point, 9 runs: from 11 s (64 atoms, 9 k-points, cell with vacuum) to 8.4 min (96 atoms, 54 k-points, cell with vacuum) on 16 vCPUs, summing to 16 min.", "r²SCAN single point, 7 runs: from 18 s (32 atoms, 48 k-points) to 65 s (64 atoms, 4 k-points, cell with vacuum) on 4 vCPUs (Intel Xeon), summing to 4.2 min.", "r²SCAN single point with band energies, 3 runs (96 atoms, bands at 16 k-points, cell with vacuum): from 91 s (9 k-points) to 3.0 min (12 k-points) on 16 vCPUs (Intel Xeon), summing to 7.0 min.", "r²SCAN single point with band energies, 2 runs (32 atoms, bands at 1 k-point): 15 s (3×3×3 k-mesh) and 20 s (36 k-points) on 4 vCPUs (Intel Xeon).", "HSE06 single point with band energies (32 atoms, 3×3×3 k-mesh, bands at 2 k-points): 35 s on 16 vCPUs (Intel Xeon).", "HSE06 single point, 3 runs (64 atoms, 4 k-points, cell with vacuum): 44 s to 1.9 min each on 16 vCPUs, summing to 3.8 min.", "Together these used 18 vCPU-hours.", "These runs were for 4 cuts of its faces together."]}}